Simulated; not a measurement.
{"step": "RhCl(PF3)2* + SiH3* → Rh(PF3)2* + SiH3Cl*", "face": "MnP-type RhSi(011)", "about": "Part of a network of reactions for the thermal atomic layer deposition of RhSi on itself. The slab was cut from the crystal at rev-vdW-DF2's lattice (a = 5.570, b = 3.107, c = 6.393 Å), and is 7.0 Å thick, with its lowest 50% of atoms held and Si outermost. In rev-vdW-DF2 it had the lowest surface energy of 38 endings of 9 low-index faces that aren't polar, each in its smallest cell, at chemical potentials midway between those of the film's equilibria with its two neighbouring solids. In rev-vdW-DF2's tests of this slab with Cl, CO and an adatom, a finer k-mesh than the energies' moved an energy of adsorption by up to 0.02 eV (1.2%), and more held layers by 0.05 eV (3.8%), where the percentages are of those energies' mean size. The film is taken to be this form of the crystal, though it may grow in another, or be amorphous.", "method": "Plane-wave PAW DFT in our DFT code. rev-vdW-DF2 made the structures and vibrations, from starts that learned potentials proposed, and r²SCAN+rVV10, optB88-vdW and RPBE are single points on those structures. optB88-vdW is close kin to rev-vdW-DF2, so their agreement shows little, and RPBE has no dispersion, so it binds large fragments too weakly. A star marks what is adsorbed. Each fragment is alone in its cell on a clean face, where a film that grows is crowded and rough. Energies are electronic, with no zero-point energy unless they say so. The slab is Rh48Si48, with its lowest 48 atoms held, in a cell of 1.58 nm² by 25 Å, with a dipole correction. Its k-mesh is 2×2 shifted for structures and 2×2 shifted for energies, which are extrapolated from a Gaussian smearing of 0.2 eV. Each energy had a search for lower electronic states. rev-vdW-DF2's also tested for a magnet, and the other methods have spin only where it found one. Wavenumbers are with the slab held still, so by the reduced mass the stretch of a bond to one of its atoms is too low, by up to about half where that atom is much the lighter. Reactants and products are each at their lowest found, and apart, from runs that aren't among those timed here. For a metal complex that any cycle doses, a whole silane, H2, O2, O3 and N2O, that is only among the forms in which it lands from the gas. Atoms count as bonded within 1.22 times the sum of their covalent radii plus 0.1 Å, and hollows of different stacking aren't told apart.", "search": "The learned potential PET-MAD began 18 scans and 40 guesses with the bonds half made, and refined the lowest, which it also tried at 24 other places. Another learned potential climbed from 32 copies of the lowest tops. DFT tried 1 of the lowest paths, and a lower one may exist. Moves between sites and conformers are taken to be faster than the step. One calculator jumped between all these structures, which is the likely cause of any warning on its trajectory's energy.", "known_errors": ["Against 15 barriers of small molecules on Ru, Rh, Ir and NiAl, derived from measurements (three are those of functionals that match molecular beams, one of them RPBE), the mean absolute error was 0.41 eV (46% of the mean size) in rev-vdW-DF2, 0.50 (55%) in r²SCAN+rVV10, 0.35 (39%) in optB88-vdW and 0.16 (18%) in RPBE. On average rev-vdW-DF2 put the 7 from the gas 0.56 eV (77%) too low, the 5 splittings on the surface 0.29 eV (31%) too low and the 3 recombinations 0.28 eV (22%) too high. In rev-vdW-DF2, 29 differences between them of over 0.2 eV (0.87 on average) were 58% off, and 86% had the right sign. So rev-vdW-DF2 missed our pass mark (0.2 eV and 25%, with differences under 50% off and 85% right in sign). RPBE met it. Trends between faces are barely tested. No measured case had a halogen, a precursor or a large ligand, or was on Mo or a silicide.", "In all 26 whole reactions that were checked against tabulated enthalpies (of metal halides, carbonyls and RuO₄), all four methods put the way from the gaseous precursor to the film too far uphill, by a mean 1.6 to 1.9 eV a molecule (47% to 57% of the mean size). Their spread doesn't show this error, and how it's shared among the steps is unknown.", "A random 162 steps were searched again on PET-MAD alone, about three times as hard and from another seed. In rev-vdW-DF2 its top was over 0.1 eV lower (about 14% of a typical barrier) in 24, and that much higher in 11. Only 10 of the lower ones were converged saddles that lead to the products, and those were at most 0.5 eV lower.", "As a test of the program alone, VASP made r²SCAN+rVV10 single points on the same structures for 1099 steps of smaller fragments without spin. Its barriers differed from our DFT code's by a mean 0.004 eV (0.6% of their mean size), and by at most 0.03."], "outcome": "The top is a saddle that was converged on DFT's forces, with a negative curvature along its mode. DFT relaxations from its two sides gave the structures before and after it. Those could stop at 0.05 eV/Å, so either may be a shelf and no true minimum.", "top_above_the_reactants_eV": {"rev-vdW-DF2": 0.9, "r²SCAN+rVV10": 1.06, "optB88-vdW": 0.85, "RPBE": 0.85, "range": "0.21 eV, 23% of their mean size (0.21 eV without RPBE)"}, "reaction_energy_eV": {"rev-vdW-DF2": 0.55, "r²SCAN+rVV10": 0.65, "optB88-vdW": 0.55, "RPBE": 0.67, "range": "0.12 eV, 20% of their mean size (0.10 eV without RPBE)", "signs": "agree"}, "rates": {"about": "By transition-state theory, at kT/h over the highest in free energy of the top and the two sides, with no tunnelling, diffusion or count of equivalent paths. Where two fragments meet, a constant is per site, and is to be multiplied by both coverages. The adsorbate's atoms vibrate harmonically on a rigid slab, with imaginary modes and those under 50 cm⁻¹ raised to that, which understates the entropy of what is loosely bound.", "°C": [200, 300, 400], "forward": {"rev-vdW-DF2_zero_point_change_to_the_top_eV": -0.01, "rev-vdW-DF2_prefactor_over_the_top_at_300_°C_per_s": "7.0e+12", "log10_rate_constant_per_s": {"rev-vdW-DF2": [3.3, 5.0, 6.2], "r²SCAN+rVV10": [1.6, 3.6, 5.0], "optB88-vdW": [3.8, 5.4, 6.5], "RPBE": [3.8, 5.4, 6.5], "range": [2.2, 1.8, 1.5], "range_without_RPBE": [2.2, 1.8, 1.5]}}, "backward": {"rev-vdW-DF2_zero_point_change_to_the_top_eV": -0.02, "rev-vdW-DF2_prefactor_over_the_top_at_300_°C_per_s": "3.3e+12", "log10_rate_constant_per_s": {"rev-vdW-DF2": [8.9, 9.6, 10.0], "r²SCAN+rVV10": [8.3, 9.1, 9.6], "optB88-vdW": [9.5, 10.0, 10.4], "RPBE": [10.7, 11.0, 11.3], "range": [2.4, 1.9, 1.7], "range_without_RPBE": [1.2, 0.9, 0.8]}}}, "in_rev-vdW-DF2": {"apart": {"RhCl(PF3)2*": "Rh to 2 Rh and 2 Si; Cl to 1 Si", "SiH3*": "Si to 2 Rh; H to 1 Rh", "Rh(PF3)2*": "Rh to 4 Rh and 2 Si", "SiH3Cl*": "Si to 1 Rh; H to 1 Rh"}, "along_the_path": {"before": {"eV_against_the_top_on_the_structures_mesh": -0.82, "parting_Rh1–Cl2_Å": 2.57, "forming_Cl2–Si11_Å": 3.58, "bonded": "Rh to 2 Rh and 2 Si; Cl to 1 Si; Si to 2 Rh and 1 Si; H to 1 Rh"}, "top": {"eV_against_the_top_on_the_structures_mesh": 0.0, "parting_Rh1–Cl2_Å": 3.52, "forming_Cl2–Si11_Å": 2.14, "bonded": "Rh to 2 Rh and 2 Si; Si to 1 Rh; H to 1 Rh"}, "after": {"eV_against_the_top_on_the_structures_mesh": -0.01, "parting_Rh1–Cl2_Å": 4.01, "forming_Cl2–Si11_Å": 2.12, "bonded": "Rh to 2 Rh and 2 Si; Si to 1 Rh; H to 1 Rh"}}, "at_the_top": {"bonds_to_the_slab_Å": {"Rh1–Si(s)": [2.33, 2.44], "Rh1–Rh(s)": [2.79, 2.8], "Si11–Rh(s)": [2.42], "H14–Rh(s)": [1.67]}, "own_bonds_Å": {"Rh1–P4": 2.21, "F3–P4": 1.58, "P4–F5": 1.58, "P4–F6": 1.58, "Rh1–P8": 2.22, "F7–P8": 1.58, "P8–F9": 1.58, "P8–F10": 1.58, "Cl2–Si11": 2.14, "Si11–H12": 1.49, "Si11–H13": 1.5, "Si11–H14": 1.83}, "bader_charge_e": -0.4, "bader_charges_e": {"Rh1": -0.43, "Cl2": -0.73, "F3": -0.79, "P4": 2.42, "F5": -0.8, "F6": -0.8, "F7": -0.8, "P8": 2.4, "F9": -0.81, "F10": -0.79, "Si11": 2.24}, "work_function_eV": {"clean": 4.84, "with_it": 5.27}, "d_band_centre_of_the_bonded_atoms_when_clean_eV": -2.07, "largest_move_of_a_slab_atom_Å": 0.3, "wavenumbers_cm-1": "12i 21 29 31 33 39 52 58 68 103 114 119 129 149 170 186 211 250 262 272 338 341 343 353 386 430 463 474 487 691 749 786 794 804 812 817 821 845 901 1702 2075 2130", "structure_Å": "Rh1 0.00 0.00 1.67; Cl2 -2.35 -2.06 3.28; F3 1.26 -1.09 4.51; P4 1.39 -1.16 2.94; F5 1.48 -2.73 2.81; F6 2.93 -0.83 2.84; F7 0.09 2.93 3.12; P8 -0.79 1.62 2.97; F9 -2.17 2.33 2.68; F10 -1.02 1.33 4.50; Si11 -3.85 -1.52 1.84; H12 -5.13 -1.73 2.58; H13 -3.60 -0.05 1.75; H14 -4.00 -3.21 1.15; Rh(s) -0.97 0.74 -0.85; Rh(s) 1.03 -1.21 -0.63; Si(s) 1.30 1.13 0.10; Si(s) -1.20 -1.49 0.15; Rh(s) -3.31 -2.62 -0.24"}}, "run_times": ["a search for a fragment's poses with the learned potential PET-MAD (106 atoms): 1,248 s on 16 vCPUs (AMD EPYC).", "a search for a step's saddles with the learned potential PET-MAD (110 atoms): 1,734 s on 16 vCPUs (AMD EPYC).", "rev-vdW-DF2 search for a saddle and its ends in our DFT code, with the learned potential PET-MAD choosing the steps (110 atoms): 611 s on 16 vCPUs (AMD EPYC).", "rev-vdW-DF2 relaxation of a slab in our DFT code (96 atoms): 34 s on 16 vCPUs (AMD EPYC).", "rev-vdW-DF2 single point on a slab in our DFT code, with a search for lower electronic states, 3 runs (96 to 110 atoms): 30 to 298 s each on 16 vCPUs (AMD EPYC).", "r²SCAN+rVV10 single point on a slab in our DFT code, with a search for lower electronic states, 2 runs (96 to 110 atoms): 138 to 200 s each on 16 vCPUs (AMD EPYC).", "optB88-vdW single point on a slab in our DFT code, with a search for lower electronic states, 2 runs (96 to 110 atoms): 26 to 165 s each on 16 vCPUs (AMD EPYC, Intel Xeon).", "RPBE single point on a slab in our DFT code, with a search for lower electronic states, 2 runs (96 to 110 atoms): 19 to 29 s each on 16 vCPUs (AMD EPYC).", "searches for saddles and their ends with a learned potential, and not DFT (110 atoms): 35 s on one shared H100.", "rev-vdW-DF2 force constants of an adsorbate by finite differences in our DFT code, 3 runs (110 atoms): 597 to 1,907 s each on 16 vCPUs (AMD EPYC, Intel Xeon)."]}